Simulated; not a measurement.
{"formula": "Li3Mn2FeO6", "space_group": "C2/m", "property": "relaxed structure and formation energy", "method": {"name": "r²SCAN+U (U = 1.7 eV on Mn and 2.5 eV on Fe)", "program": "dft", "known_error": "On oxides and halides with a U in our tests, it missed measured formation enthalpies by 0.03 eV per atom and volumes by 1% on average. Its competing phases and elements may have used any of our builds. Put on one zero, their energies agreed within 0.13 meV per atom in nine of ten, but about one magnetic run in fifty ended in another state."}, "notes": ["A learned potential took the relaxation's first steps, and DFT finished it. No distortion of lower symmetry was looked for, except any that an order of spins or orbitals brings, so the crystal may be unstable against one.", "The hull is built from a list of measured and predicted phases of these elements, in the same method. Most of those were relaxed by a learned potential and then loosely by DFT, which in a few left the potential's cell as it was.", "The energies of the metals with a U, and of O₂, F₂ and Cl₂, each have a shift that is fitted to measured formation enthalpies.", "A label such as Li1 counts that element's sites, in the structure's order.", "The formation energy is relative to bcc Li, Mn's fitted energy, Fe's fitted energy and O₂'s fitted energy.", "Our list of phases has no other structure of this formula, so none was compared.", "The relaxed crystal is itself among the listed phases, one from the Materials Project.", "Its gap is called direct or indirect in the zone of the magnetic cell, which is twice as large as the crystal's primitive cell and folds its bands.", "In our tests on oxides, the gap in r²SCAN with a U missed measured ones by 0.5 eV on average, and was about as often too wide as too narrow.", "r²SCAN+U can choose the wrong magnetic order, or give one to a crystal that really has none."], "caution": "Some of these results are doubtful; see the notes after them.", "values": {"formation_energy_eV_per_atom": -2.058, "energy_above_hull_meV_per_atom": 43, "band_gap_eV": 0.92, "gap_is_direct": false, "least_direct_gap_eV": 0.93, "density_g_per_cm3": 4.29, "volume_Å3_per_atom": 9.11, "magnetic_order": "antiferromagnetic", "kind_of_order_is_decided_in_this_method": true, "net_moment_μB_per_formula_unit": 0.0, "dimensions_of_bonding": 3, "is_polar": false, "nearest_neighbours_Å": {"Mn–O": 1.89, "Fe–O": 1.96, "Li–O": 2.03}, "neighbours": {"Li1 and Li2": "6 O at 2.03 to 2.18 Å [LiO₆ octahedron, angles 86 to 94°]", "Mn": "6 O at 1.89 to 2.10 Å [MnO₆ octahedron, uneven bonds, angles 87 to 93°]", "Fe": "6 O (2 at 1.96 and 4 at 2.08 Å) [FeO₆ octahedron, angles 86 to 94°]", "O1": "1 Fe at 1.96 Å, 3 Li (1 at 2.03 and 2 at 2.15 Å) and 2 Mn at 2.08 Å", "O2": "3 Mn (1 at 1.89 and 2 at 2.10 Å) and 3 Li (1 at 2.11 and 2 at 2.18 Å)", "O3": "1 Mn at 1.92 Å, 2 Fe at 2.08 Å and 3 Li at 2.18 Å"}, "shortest_distances_of_other_pairs_Å": {"Li–Li": 2.85, "Li–Mn": 2.89, "Mn–Mn": 2.91, "Mn–Fe": 2.93, "Li–Fe": 2.95, "Fe–Fe": 3.02}, "lowest_mixture_of_other_formulas": [{"formula": "LiMnO2", "space_group": "P2_1/c", "share_of_atoms": 0.667, "formation_energy_eV_per_atom": -2.177, "structure_is_by_analogy": true}, {"formula": "LiFeO2", "space_group": "I4_1/amd", "share_of_atoms": 0.333, "formation_energy_eV_per_atom": -1.949, "structure_is_from": "the Materials Project"}], "energy_above_that_mixture_meV_per_atom": 43}, "structure": {"cell": {"a": 12.466, "b": 3.022, "c": 5.983, "beta": 104.14}, "sites": [["Li", "2a", 0, 0, 0], ["Li", "4i", 0.3301, 0, 0.6616], ["Mn", "4i", 0.3311, 0, 0.1686], ["Fe", "2c", 0, 0, 0.5], ["O", "4i", 0.1624, 0, 0.5892], ["O", "4i", 0.1748, 0, 0.079], ["O", "4i", 0.4897, 0, 0.2568]], "relaxed_in": "r²SCAN+U (U = 1.7 eV on Mn and 2.5 eV on Fe)", "before_relaxation": {"source": "a calculated one from the Materials Project", "space_group": "C2/m", "cell": {"a": 12.566, "b": 3.005, "c": 6.002, "beta": 104.64}, "sites": [["Li", "2a", 0, 0, 0], ["Li", "4i", 0.3331, 0, 0.6643], ["Mn", "4i", 0.3326, 0, 0.1736], ["Fe", "2c", 0, 0, 0.5], ["O", "4i", 0.1588, 0, 0.5831], ["O", "4i", 0.1736, 0, 0.0807], ["O", "4i", 0.4923, 0, 0.2703]]}}, "notes_on_the_results": {"notes": ["Through its 6 O, Li1 shares edges with 6 Li, 4 Mn and 2 Fe, and corners with 2 Mn and 4 Fe. Through its 6 O, Li2 shares edges with 6 Li, 4 Mn and 2 Fe, and corners with 5 Mn and 1 Fe. Through its 6 O, Mn shares edges with 6 Li, 4 Mn and 2 Fe, and corners with 6 Li. Through its 6 O, Fe shares edges with 6 Li, 4 Mn and 2 Fe, and corners with 6 Li.", "The LiMnO₂ in the mixture lies 10 meV per atom below a measured form, which is in space group Pmmn (COD 4001898).", "Occupations of the d shells' natural orbitals, out of 1 for each spin, with U = 2.5 eV on Fe and 1.7 eV on Mn: Mn, majority 1.00 × 2, 0.99, 0.98, 0.46 and minority 0.24, 0.17, 0.09 × 2, 0.06; Fe, majority 1.00 × 3, 0.99 × 2 and minority 0.27, 0.25, 0.12 × 2, 0.08.", "The electrons with a U may settle in several states, and this is the lowest that a search found in this cell."]}, "run_times": {"relaxation_and_ground_state": ["r²SCAN+U single point, 10 runs (spin-polarised): from 11 s (24 atoms, 36 k-points, light settings) to 18 s (12 atoms, 120 k-points, light settings) on 4 vCPUs (Intel Xeon), summing to 2.3 min.", "r²SCAN+U single point, 13 runs (spin-polarised): from 4 s (24 atoms, 60 k-points, light settings) to 19 s (12 atoms, 480 k-points) on 16 vCPUs, summing to 2.1 min.", "r²SCAN+U search for the lowest filling of the orbitals, 3 runs (spin-polarised, light settings): from 13 s (24 atoms, 15 k-points) to 2.2 min (12 atoms, 30 k-points) on 4 vCPUs (Intel Xeon), summing to 2.7 min.", "r²SCAN+U relaxation, 3 runs (spin-polarised, 9 steps): from 16 s (24 atoms, 80 k-points) to 29 s (12 atoms, 160 k-points) on 16 vCPUs, summing to 66 s.", "r²SCAN+U single point (12 atoms, 96 k-points, spin-polarised): 41 s on 4 vCPUs (Intel Xeon).", "r²SCAN+U single point with band energies, 2 runs (24 atoms, 192 k-points, spin-polarised): 8 s (bands at 22 k-points) and 40 s (bands at 169 k-points) on 16 vCPUs.", "Together these used 87 vCPU-minutes."]}}